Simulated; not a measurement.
{"subject": "Diffusion of one W adatom on two layers of pseudomorphic Mo on W(110)", "series": ["Adatoms on two layers of pseudomorphic Mo on W(110), in which the adatom changes", "W adatoms on W(110), with a pseudomorphic cap beneath them, in which the cap changes"], "substrate": "The cell has Mo₃₂W₄₈ and one adatom, in 10.95 × 10.95 Å at 109°, and is 24.4 Å high. It was cut from the bcc crystal (a = 3.162 Å in r²SCAN+rVV10), with close-packed rows along x, and its lowest 32 atoms are held. The added element's arrangement is a chosen model, begun on the sites that continue the metal's own stacking, and wasn't compared with others, such as mixed, clustered or misfitted ones. The clean slab was relaxed in each semilocal method, also from one random shake, which found nothing lower by over 0.02 eV. No other reconstruction was tried, whatever the real face does.", "method": {"r²SCAN+rVV10": "Plane-wave PAW in the DFT code, with a cutoff of 450 eV (the middle of a smooth one), 3 × 3 k-points centred on Γ, Gaussian smearing of 0.15 eV extrapolated to zero, and a dipole correction. Sites and saddles were run without spin, unless a test of each found a lower magnetic state. Each site and saddle is converged to 0.03 eV/Å on DFT's own forces, and each saddle's DFT curvature along its path is negative or nearly zero, unless a doubt says otherwise. Forces had an SCF tolerance of 1e-6 eV an atom, which is looser than the default. Each energy had the default, and the program's search for lower electronic states.", "PBEsol": "Converged in the same way at its own lattice constant (-0.2%), with a cutoff of 420 eV. Its points began at r²SCAN+rVV10's, and it had no search of its own for other sites or paths.", "RPBE": "Converged in the same way at its own lattice constant (+1.1%), with a cutoff of 420 eV. Its points began at r²SCAN+rVV10's, and it had no search of its own for other sites or paths.", "search": "The learned potential PET-MAD-S v1.6.0 and then PET-OMat-S v1.0.0, corrected to this case's 9 r²SCAN+rVV10 points, proposed the structures. From 6 unlike places it found 1 site and traced 2 paths between sites, and 2 exchanges with one surface atom, of which DFT followed the lowest if it came within about 0.6 eV of the hops. Every energy here is DFT's, but which sites a saddle joins, and the stability of each point in other directions, rest on that corrected potential. An exchange that DFT didn't follow can still end far below the adatom's lowest site.", "left_out": "The energies have no zero-point or thermal part, and no spin–orbit coupling. The cell is neutral, and the surface has no defects but those named."}, "known_errors": ["No measurement on a strained, capped, alloyed or partly covered metal was compared. Against 87 measured barriers on flat faces, mostly of metals, r²SCAN+rVV10's median error is 26% (0.08 eV), more often too high than too low, which misses our mark of 20%. Between cases that share an adatom or a substrate and differ by over 0.1 eV, it has the right order in 169 of 186 pairs, with a mean error of 47% of the mean difference. The measurements have errors too, and those of different laboratories sometimes differ severalfold. On the 67 that all three have, the median errors are 25% in r²SCAN+rVV10, 26% in PBEsol and 19% in RPBE.", "Against 26 measured adsorption energies of metal atoms, nearly all on metals, r²SCAN+rVV10's median error is 26% (0.53 eV; always guessing the measured median gives 15%), and it binds too strongly in 21. That misses our mark of 10%.", "A harder search from other starts, begun on another potential, was made for 24 random cases of this sort. It changed none of 31 barriers by over 0.03 eV, and 2 more had a value in only one of the searches. Rearranged structures are only met by chance, and it met one over 0.1 eV below the usual search's lowest in 1 of those cases. In one its lowest site was 1.6 eV (20%) higher.", "In 15 random cases on flat metals, two more layers with a finer k-mesh and more vacuum changed barriers by a mean of 0.01 eV (2% of their mean size) and at most 0.03 eV, and adsorption energies by a mean of 0.04 eV (1% or less of their mean size) and at most 0.14 eV. In 1 case the larger cell gave no barrier. In one more the two cells' lowest sites were unlike structures, 2.8 eV apart.", "In 11 random cases on flat metals, a wider cell changed barriers by a mean of 0.01 eV (3% of their mean size) and at most 0.07 eV, and adsorption energies by a mean of 0.04 eV (1% of their mean size) and at most 0.11 eV. In one more the two cells' lowest sites were unlike structures, 1.1 eV apart."], "meanings": "An adsorption energy is from the clean slab and the free atom, and is negative where the atom binds. A barrier for hopping is the highest saddle on the lowest route that was found from the adatom's lowest site to a copy of it, less that site's energy. A structure counts as rearranged, and not as a site, if an atom of the slab has left its place, or if the adatom lies over 2 Å below where it would touch the slab from above (by covalent radii).", "energies_eV": {"barrier for hopping, in the easiest direction": {"r²SCAN+rVV10": 0.741, "PBEsol": 0.749, "RPBE": 0.71}, "adsorption energy": {"r²SCAN+rVV10": -6.451, "PBEsol": -7.307, "RPBE": -6.059}}, "agreement_between_methods": ["The barrier for hopping spans 0.039 eV among these 3 methods, or 5% of their mean size.", "The adsorption energy spans 1.248 eV among these 3 methods, or 19% of their mean size.", "They agree on the sign of each energy that more than one of them gives."], "rates_per_second": {"about": "At 25, 100, 250 and 400 °C, for crossing one copy of that saddle from the site that its barrier counts from, by transition-state theory with no tunnelling or recrossing. Every method takes r²SCAN+rVV10's prefactors, which treat the adatom alone, on a held slab, as a quantum harmonic oscillator. The prefactors haven't been checked against measurements, and an error of 0.1 eV in a barrier changes a rate 49-fold at 25 °C and 5.6-fold at 400 °C.", "hopping, in the easiest direction": {"prefactor": "1.6e12, 1.6e12, 1.6e12, 1.6e12 (from vibrations of 1.5, 3.3 and 5.5 THz at the site, and 3.1 and 5.5 THz across the saddle)", "r²SCAN+rVV10": "4.8e-1, 1.6e2, 1.2e5, 4.6e6", "PBEsol": "3.5e-1, 1.2e2, 9.8e4, 4.0e6", "RPBE": "1.6e0, 4.2e2, 2.3e5, 7.8e6", "fastest_over_slowest": "4.6, 3.4, 2.4, 2"}}, "routes_in_r²SCAN+rVV10": {"barrier for hopping, in the easiest direction": "Routes of this height span the whole plane. On the corrected potential one of them has 1 move, of 2.7 Å, and advances by (-2.7, 0.0) Å."}, "sites_and_saddles_in_r²SCAN+rVV10": {"lowest site": {"place": "a long bridge (the lattice's own site)", "nearest_neighbours_A": "2 Mo at 2.40, 2 Mo at 2.76", "height_over_the_clean_slab's_outermost_atom_A": 1.8, "most_displaced_atom_of_the_slab": "Mo, by 0.13 Å", "adatom's_Bader_charge_e": -0.21, "adatom's_Hirshfeld_moment_muB": 0.0, "change_in_the_work_function_eV": -0.38, "atoms_around_the_adatom_A": "W 0.00 0.00 0.00; Mo -0.93 -1.31 -1.79; Mo 0.93 1.31 -1.79; Mo 1.79 -1.26 -1.67; Mo -1.79 1.27 -1.67; Mo 0.00 0.00 -3.95"}, "saddle of the hop": {"energy_over_the_lowest_site_eV": 0.741, "place": "a short bridge", "nearest_neighbours_A": "2 Mo at 2.35", "height_over_the_clean_slab's_outermost_atom_A": 1.82, "most_displaced_atom_of_the_slab": "Mo, by 0.14 Å", "adatom's_Bader_charge_e": -0.19, "adatom's_Hirshfeld_moment_muB": 0.0, "change_in_the_work_function_eV": -0.32, "adatom's_rough_share_of_the_motion_along_the_path": 0.92, "atoms_around_the_adatom_A": "W 0.00 0.00 0.00; Mo 0.48 -1.39 -1.82; Mo -0.48 1.39 -1.82; Mo 2.21 1.22 -1.72; Mo -2.22 -1.23 -1.72; Mo 3.21 -1.32 -1.78; Mo -3.21 1.32 -1.78; Mo 1.38 0.03 -3.95; Mo -1.38 -0.03 -3.95"}}, "clean_surface": {"work_function_eV": {"r²SCAN+rVV10": 4.63, "PBEsol": 4.62, "RPBE": 4.33}, "top_layer's_d_band_centre_from_the_Fermi_level_eV": {"r²SCAN+rVV10": {"Mo": -0.21}}}, "free_atom": {"moment_muB": {"r²SCAN+rVV10": 6.0, "PBEsol": 6.0, "RPBE": 6.0}, "note": "Each is that method's lowest state, while the real atom has 4 unpaired electrons (by ASE's table)."}, "run_times": ["r²SCAN+rVV10 relaxation of a bulk metal in the DFT code (1 atoms): 9 s on 8 vCPUs (AMD EPYC).", "r²SCAN+rVV10 relaxation of a clean slab (80 atoms): 553 s on 16 vCPUs (AMD EPYC).", "search for sites and paths on the learned potential PET-MAD-S v1.6.0 (81 atoms): 456 s on 8 vCPUs (AMD EPYC).", "r²SCAN+rVV10 single points that steer the search in the DFT code, 3 runs (81 atoms): 73 to 407 s each on 16 vCPUs (AMD EPYC, Intel Xeon 6975P-C).", "search for sites and paths on the learned potential PET-OMat-S v1.0.0, corrected to the DFT points so far, 3 runs (81 atoms): 104 to 244 s each on 8 vCPUs (AMD EPYC, Intel Xeon).", "r²SCAN+rVV10 points that settle a minimum, and its search for lower states, in the DFT code (81 atoms): 840 s on 16 vCPUs (AMD EPYC).", "r²SCAN+rVV10 points that settle a saddle, and its search for lower states, in the DFT code (81 atoms): 1,244 s on 16 vCPUs (Intel Xeon 6975P-C).", "r²SCAN+rVV10 single point of a clean slab, with the search for lower states, in the DFT code (80 atoms): 870 s on 16 vCPUs (Intel Xeon).", "r²SCAN+rVV10 states of a free atom in the DFT code (1 atoms): 31 s on 8 vCPUs (AMD EPYC).", "r²SCAN+rVV10 single points for the adatom's vibrations in the DFT code, 2 runs (81 atoms): 280 to 542 s each on 16 vCPUs (AMD EPYC, AMD EPYC 9755).", "PBEsol relaxation of a bulk metal in the DFT code (1 atoms): 8 s on 8 vCPUs (AMD EPYC).", "PBEsol relaxation of a clean slab, 2 runs (80 atoms): 32 to 296 s each on 16 vCPUs (AMD EPYC).", "PBEsol single point of a clean slab, with the search for lower states, in the DFT code (80 atoms): 724 s on 16 vCPUs (AMD EPYC 9755).", "PBEsol states of a free atom in the DFT code (1 atoms): 13 s on 8 vCPUs (AMD EPYC).", "PBEsol points that settle a minimum, and its search for lower states, in the DFT code (81 atoms): 589 s on 16 vCPUs (AMD EPYC 9755).", "PBEsol points that settle a saddle, and its search for lower states, in the DFT code (81 atoms): 456 s on 16 vCPUs (Intel Xeon 6975P-C).", "RPBE relaxation of a bulk metal in the DFT code (1 atoms): 7 s on 8 vCPUs (AMD EPYC).", "RPBE relaxation of a clean slab, 2 runs (80 atoms): 36 to 281 s each on 16 vCPUs (AMD EPYC).", "RPBE single point of a clean slab, with the search for lower states, in the DFT code (80 atoms): 455 s on 16 vCPUs (Intel Xeon).", "RPBE states of a free atom in the DFT code (1 atoms): 13 s on 8 vCPUs (AMD EPYC).", "RPBE points that settle a minimum, and its search for lower states, in the DFT code (81 atoms): 452 s on 16 vCPUs (Intel Xeon 6975P-C).", "RPBE points that settle a saddle, and its search for lower states, in the DFT code (81 atoms): 506 s on 16 vCPUs (Intel Xeon)."]}